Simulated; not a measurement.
{"formula": "Y3CuSiS7", "space_group": "P6_3", "property": "point defect", "of": {"defect": "Cu on Y's site"}, "method": {"name": "DD-RSH-CAM supercell at one k-point, with the atoms held where r²SCAN left them after a search in PBEsol, and corrected for its size", "program": "VASP 6.6.1, with our DFT code for the band gap and the permittivities, and pydefect 0.10.1 for the correction"}, "notes": ["Charges from 0 to −4 were calculated, in a supercell of 48 atoms whose images lie 9.9 Å apart. There, at one mean-value k-point, away from Γ, VASP relaxed 19 defect structures with PBEsol, and then, with r²SCAN, the best at each charge that the defect held. A relaxation stops, often at its first step in the second functional, once it is predicted to gain under 4 meV more in the first or 8 meV in the second, and that gain is counted. One that runs out of steps may have up to 50 meV left. The size correction (after Kumagai and Oba) uses a static permittivity of 14.5 to 17.0 by axis.", "Where Cu has a partly filled d or f shell, its levels are less sure, since its structures and spins come from semilocal functionals, and a hybrid too can misplace such a shell.", "Each charge's spin was chosen at a k-point that splits degenerate levels, and in PBEsol unless another came close there, so a higher one may be the true one. Only the nearest neighbours are listed, so longer bonds may be left out.", "The remaining notes are on the crystal's structure and ground state.", "r²SCAN puts Cu's and Ag's filled d levels too high, so such a compound's gap is typically 0.6 to 1.1 eV too narrow, and can close."], "caution": "Some of these results are doubtful; see the notes after them.", "values": {"host_band_gap_eV": 3.12, "stable_charges": [0, -1, -2], "further_charges_may_be_stable": true, "transition_levels": [{"charges": "0/-1", "above_valence_band_eV": null, "below_conduction_band_eV": null}, {"charges": "-1/-2", "above_valence_band_eV": 2.08, "below_conduction_band_eV": 1.04}]}, "structure": {"cell": {"a": 9.887, "c": 5.704}, "sites": [["Y", "6c", 0.1291, 0.3574, 0], ["Cu", "2a", 0, 0, 0.4558], ["Si", "2b", "1/3", "2/3", 0.5892], ["S", "2b", "1/3", "2/3", 0.2209], ["S", "6c", 0.0941, 0.2565, 0.4713], ["S", "6c", 0.1072, 0.5835, 0.7375]], "relaxed_in": "r²SCAN", "starting_structure": "a calculated one from the Materials Project"}, "ground_state": {"method": "r²SCAN", "program": "our DFT code", "energy_above_hull_meV_per_atom": 0, "magnetic_order": "none"}, "notes_on_the_results": {"notes": ["VASP then ran DD-RSH-CAM on three of the defect's structures and on the perfect cell, with the atoms held. Those are the states that were stable in r²SCAN or might become so, with any other spin that lay lowest in PBEsol but that neither of the two could hold, and the hybrid hasn't tested any other charge. The valence-band top is the perfect cell's highest level, moved by r²SCAN's step from its k-point to the true top, and the gap of 3.1 eV is DD-RSH-CAM's by our DFT code. DD-RSH-CAM's share of exact exchange falls from 100% at short range to 15% at long range, which is the inverse of the crystal's electronic permittivity, and is half way between at 0.4 Å. In our tests DD-RSH-CAM gives Cu₂O its measured gap, but makes those of CuCl, CuBr and CuI 0.5 to 0.8 eV too wide.", "As the Fermi level rises through the gap, the defect's charge goes from 0 to −1, then −2. (0/−1) isn't settled: at a charge of 0, a further hole may well be held like the one before it, but this method can't show by how much. (−1/−2) lies 2.08 eV above the valence-band top and 1.04 eV below the conduction-band bottom. It isn't known whether the defect can turn positive.", "Counting from the valence-band top, the study from r²SCAN's energies, in HSE06's gap of 2.7 eV, has (0/−1) at 0.70 eV; (−1/−2) at 1.37 eV. That puts (0/−1) 2.05 eV and (−1/−2) 1.38 eV below HSE06's conduction-band bottom.", "At a charge of −2, it has 3 S at 2.28 to 2.32 Å and 1 Cu at 3.04 Å, where Y had 8 S at 2.76 to 3.14 Å and 1 Cu at 3.11 Å (of which 5 S are now 3.29 to 4.14 Å away), and lies 1.3 Å off the site. At a charge of −1, with one unpaired electron and 80% of the atoms' spin on one Cu, it has 4 S at 2.39 to 2.46 Å, where Y had 8 S at 2.76 to 3.14 Å and 1 Cu at 3.11 Å (of which 1 Cu is now 3.52 Å away and 4 S are now 3.59 to 4.05 Å away), and lies 1.3 Å off the site.", "These further numbers aren't settled. By DD-RSH-CAM's own states, at 0, −1 and −2, (0/−1) lies 0.27 eV inside the valence band."], "on_the_method": {"known_error": "This sort of defect wasn't checked systematically, but donors' levels deeper than 0.1 eV were 0.4 eV from measured ones on average, and anion vacancies' 0.2 eV."}}, "run_times": {"this_property": ["Our DFT code, r²SCAN DFPT permittivity and Born charges with their ground state (24 atoms, 45 k-points, further k-points of its own for the field's response): 36 s on 16 vCPUs (AMD EPYC).", "Our DFT code, RPA@r²SCAN dielectric matrix at one q-point with its ground state (24 atoms, 2 k-points, 2,014 empty bands, 150 eV screening cutoff): 2.4 min on 16 vCPUs (Intel Xeon).", "Our DFT code, DD-RSH-CAM single point (24 atoms, 36 k-points): 4.2 min on 16 vCPUs (Intel Xeon).", "Our DFT code, DD-RSH-CAM's screened stand-in single point with band energies (24 atoms, 36 k-points, bands at 2 k-points): 4.9 min on 16 vCPUs (Intel Xeon).", "Our DFT code, r²SCAN single point (24 atoms, 36 k-points): 24 s on 4 vCPUs (Intel Xeon).", "Our DFT code, HSE06 single point with band energies (24 atoms, 36 k-points, bands at 2 k-points): 3.7 min on 16 vCPUs (Intel Xeon).", "Our DFT code, r²SCAN single point with band energies (24 atoms, 45 k-points, bands at 4 k-points): 35 s on 4 vCPUs (Intel Xeon).", "Our DFT code, r²SCAN DFPT Γ-point phonons, permittivity and Born charges with their ground state (24 atoms, 45 k-points, further k-points of its own for the field's response): 1.9 min on 16 vCPUs (AMD EPYC).", "pydefect, finite-size charge corrections, 19 runs: 1 to 4 s each on 4 vCPUs (AMD EPYC), summing to 51 s.", "Its runs, timed or not, include those on the perfect crystal, and the semilocal search for the defect's structures."]}}